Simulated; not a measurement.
{"formula": "SrZr4(PO4)6", "space_group": "R-3", "property": "point defect", "of": {"defect": "Sr vacancy"}, "method": {"name": "HSE06 supercell at one k-point, with the atoms held where r²SCAN left them after a search in PBEsol, and corrected for its size", "program": "VASP 6.6.1, with our DFT code for the band gap and the permittivities, and pydefect 0.10.1 for the correction", "known_error": "This sort of defect wasn't checked systematically, but donors' levels deeper than 0.1 eV were 0.3 eV from measured ones on average, and anion vacancies' 0.5 eV; it binds localised holes less deeply than our study in r²SCAN, by up to 2 eV in the widest gaps."}, "notes": ["Charges from +2 to −2 were calculated, in a supercell of 105 atoms whose images lie 9.3 Å apart. There, at one mean-value k-point, away from Γ, VASP relaxed eight defect structures with PBEsol, and then, with r²SCAN, the best at each charge that the defect held. A relaxation stops, often at its first step in the second functional, once it is predicted to gain under 4 meV more in the first or 8 meV in the second, and that gain is counted. One that runs out of steps may have up to 50 meV left. The size correction (after Kumagai and Oba) uses a static permittivity of 8.9 to 11.9 by axis.", "At a charge of 0 or above, the vacancy's holes can bond the anions around it in many ways. So further starting structures brought those anions together, or moved one towards the empty site. The most promising new structures, if any, were also relaxed in r²SCAN, and count where it finds them clearly lower. A still lower one isn't ruled out.", "The remaining notes are on the crystal's structure and ground state.", "The gap in r²SCAN is typically 20 to 30% too narrow, by our tests."], "caution": "Some of these results are doubtful; see the notes after them.", "structure": {"cell": {"a": 8.738, "c": 23.458}, "sites": [["Sr", "3a", 0, 0, 0], ["Zr", "6c", 0, 0, 0.1496], ["Zr", "6c", 0, 0, 0.3559], ["P", "18f", 0.0083, 0.2907, 0.7476], ["O", "18f", 0.0025, 0.1822, 0.0881], ["O", "18f", 0.0035, 0.8086, 0.1972], ["O", "18f", 0.0568, 0.2201, 0.4029], ["O", "18f", 0.0652, 0.2187, 0.6975]], "relaxed_in": "r²SCAN", "starting_structure": "a calculated one from the Materials Project"}, "values": {"host_band_gap_eV": 6.41, "stable_charges": [0, -1, -2], "further_charges_may_be_stable": true, "transition_levels": [{"charges": "0/-1", "above_valence_band_eV": null, "below_conduction_band_eV": null}, {"charges": "-1/-2", "above_valence_band_eV": 1.05, "below_conduction_band_eV": 5.36}]}, "ground_state": {"method": "r²SCAN", "program": "our DFT code", "energy_above_hull_meV_per_atom": 0, "magnetic_order": "none"}, "notes_on_the_results": {"notes": ["VASP then ran HSE06 on two of the defect's structures and on the perfect cell, with the atoms held. Those are the states that were stable in r²SCAN or might become so, and the hybrid hasn't tested any other charge. The valence-band top is the perfect cell's highest level, moved by r²SCAN's step from its k-point to the true top, and the gap of 6.4 eV is HSE06's by our DFT code.", "As the Fermi level rises through the gap, the defect's charge goes from 0 to −1, then −2. (0/−1) isn't settled: at a charge of 0, a further hole may well be held like the one before it, but this method can't show by how much. (−1/−2) lies 1.05 eV above the valence-band top and 5.36 eV below the conduction-band bottom. It isn't known whether the defect can turn positive.", "Counting from the valence-band top, the study from r²SCAN's energies, in the same gap, has (0/−1) not settled; (−1/−2) at 1.86 eV. That study's energy at a charge of −1 isn't plain r²SCAN's, whose self-interaction tends to spread a carrier. The trapped hole's energy is taken from its orbital, as calculated in the same structure without that carrier.", "At a charge of −2, its 6 nearest O (at first 2.60 Å away) move about 0.15 Å outwards. At a charge of −1, with one unpaired electron and 81% of the atoms' spin on two O, its 6 nearest O (at first 2.60 Å away) move about 0.15 Å outwards.", "With self-interaction taken out, the study in r²SCAN traps a hole 1.86 eV from the valence-band top, at a charge of −1. Methods can differ by half an eV or more on such a carrier, even on one structure.", "HSE06 often makes so wide a gap too narrow, by a few tenths of an eV or, in the widest, by over 2 eV, so levels may lie further from one edge or both than is given, and one just inside the true gap may be missed."]}, "run_times": {"this_property": ["Our DFT code, r²SCAN single point (35 atoms, 25 k-points): 13 s on 4 vCPUs (AMD EPYC).", "Our DFT code, HSE06 single point with band energies (35 atoms, 16 k-points, bands at 1 k-point): 96 s on 16 vCPUs (AMD EPYC).", "Our DFT code, r²SCAN single point with band energies (35 atoms, 50 k-points, bands at 4 k-points): 13 s on 16 vCPUs (AMD EPYC).", "Our DFT code, r²SCAN DFPT Γ-point phonons, permittivity and Born charges with their ground state (35 atoms, 25 k-points, further k-points of its own for the field's response): 83 s on 16 vCPUs (AMD EPYC).", "pydefect, finite-size charge corrections, 17 runs: 2 to 5 s each on 4 vCPUs (AMD EPYC), summing to 66 s.", "Its runs, timed or not, include those on the perfect crystal, and the semilocal search for the defect's structures."]}}